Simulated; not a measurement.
{"formula": "Ta2O5", "space_group": "C2/m", "property": "quasiparticle band gap", "method": {"name": "G₀W₀ from r²SCAN, without phonons or spin–orbit coupling, but for the values that name the coupling", "program": "dft", "known_error": "In our tests on 47 oxides of early transition metals, G₀W₀ from r²SCAN was nearly always too wide: by 0.3 eV on average against ten band gaps, and by 1.2 against 37 edges of absorption. With Ti, V or Cr that is probably partly because our basis is incomplete."}, "notes": ["For the gap with spin–orbit coupling, each band edge is moved as the coupling moves it in r²SCAN.", "Excitons absorb light below this gap: by some tens of meV in a covalent semiconductor, by up to several tenths of an eV in an oxide, and by 1 to 4 eV where molecular ions or separate groups, such as NO₂⁻ or VO₄³⁻, hold them.", "The DFT code gives the quasiparticle levels, and our own scripts extrapolate them in plane waves and k-points and interpolate them onto a denser mesh of k-points.", "Coordinates of k are in the reciprocal axes of the conventional cell."], "caution": "The crystal's structure or ground state is in some doubt; see the notes after the results.", "values": {"band_gap_eV": 4.21, "gap_type": "indirect", "valence_top_at": "zone-boundary point k = (0.5, 0.5, −0.5)", "conduction_bottom_at": "zone-boundary point k = (1, 0, 0)", "least_direct_gap_eV": 5.04, "least_direct_gap_at": "near k = (0.5, 0, 0)", "numerical_error_eV": 0.09, "quasiparticle_weight_at_valence_top": 0.75, "quasiparticle_weight_at_conduction_bottom": 0.81, "gap_between_the_same_states_in_r²SCAN_eV": 2.84, "gap_between_the_same_states_with_bare_exchange_eV": 12.8, "band_gap_with_spin_orbit_eV": 4.17, "least_direct_gap_with_spin_orbit_eV": 5.0}, "measured": ["Measured on Ta2O5 (phase not stated): band gap 4.2 eV (300 K).", "Measured on Ta2O5 (Amm2): band gap 4.0 eV (powder, diffuse reflectance).", "Measured on Ta2O5 (phase not stated): band gap 4.0 eV (n-type).", "Measured on Ta2O5 (phase not stated): band gap 4.0 eV."], "structure": {"cell": {"a": 12.996, "b": 3.836, "c": 3.879, "beta": 90.36}, "sites": [["Ta", "4i", 0.1459, 0, 0.0296], ["O", "2a", 0, 0, 0], ["O", "4i", 0.1491, 0, 0.5081], ["O", "4i", 0.3148, 0, 0.9983]], "relaxed_in": "r²SCAN", "starting_structure": "a calculated one from the Open Quantum Materials Database"}, "ground_state": {"method": "r²SCAN", "program": "dft", "energy_above_hull_meV_per_atom": 14, "band_gap_eV": 2.84, "band_gap_with_spin_orbit_eV": 2.81, "magnetic_order": "none"}, "notes_on_the_results": {"notes": ["On 72 k-points, with the screening and the empty bands cut off at 100 eV, G₀W₀'s gap is an unconverged 3.81 eV. Extrapolating the mesh, from 36 and 72 points, changes that by −0.01 eV. Extrapolating the basis, by runs with harder PAW files and cutoffs of up to 260 eV on a coarser mesh, and by a remainder that is fitted to higher cutoffs in small cells, changes it by +0.41 eV. The numerical error is about ±0.09 eV, mostly from the basis.", "The remaining notes are on the crystal's structure and ground state.", "The crystal lies 14 meV per atom above another structure of this formula, one built by analogy with a form of Nb₂O₅, in space group C2/c."]}, "run_times": {"this_property": ["G₀W₀@r²SCAN quasiparticle energies with their ground state, 6 runs (7 atoms): from 8 s (2×2×2 k-mesh, 248 bands, 100 eV screening cutoff) to 53 s (2×2×2 k-mesh, 962 bands, 260 eV screening cutoff) on 4 vCPUs (AMD EPYC), summing to 2.6 min.", "r²SCAN single point with band energies (7 atoms, 100 k-points, bands at 20 k-points): 6 s on 4 vCPUs (AMD EPYC).", "r²SCAN+SOC single point with band energies (7 atoms, 100 k-points, with a search for the band edges over many further k-points): 7 s on 16 vCPUs (AMD EPYC).", "Together these used 13 vCPU-minutes."]}}